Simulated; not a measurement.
{"property": "adsorption energy", "adsorbate": "Si2Cl6", "adsorbate_name": "hexachlorodisilane", "adsorbate_formula": "Cl6Si2", "surface": "a free monolayer of h-BN", "series": ["Adsorption of Si2Cl6 on layered materials, changing the material"], "definition": "The energy of the slab with one adsorbate, less those of the relaxed clean slab and the free adsorbate, so that a negative one means binding. It has no zero-point, thermal or spin–orbit term.", "method": "Plane-wave PAW DFT, with a dipole correction and Gaussian smearing of 0.01 eV, extrapolated to none. r²SCAN+rVV10 relaxed the slabs at a cutoff of 570 eV with the Γ point. rev-vdW-DF2, RPBE-D3, HSE06-D3 and ωB97M-V are self-consistent single points on those structures, at 510 eV (570 for ωB97M-V). D3 is the dftd3 library's, with zero damping for RPBE and Becke–Johnson damping for HSE06. The free adsorbate is in a box, at Γ. The DFT code's cutoffs are the middle of a smooth edge, and its single points have its search for lower electronic states. The slab's runs have no spin, and that with the adsorbate was tested for a magnetic state.", "slab": "The sheet has the bulk crystal's lattice, and one atom is held so that it can't drift. Its cell has 25 B and 25 N, and one adsorbate on one side, which is 0.74 per nm².", "search": "The learned potential PET-MAD with D3 and another learned potential proposed poses from 240 starts and 48 further moves. DFT took a few steps in 10 trials, and went on to relax 4. The search was for the whole molecule, and didn't look for its reactions, whose products may lie much lower. Starts were put in contact, so a barrier may lie between the gas and a structure here.", "known_errors": "Against 9 measured energies of hydrocarbons, N₂ and CO on graphite or graphene, r²SCAN+rVV10 passed our check. It missed them by 0.01 eV on average (3% of their mean), and changes between like cases by 0.02 eV (7%). The other methods' errors in the energies were 6% in rev-vdW-DF2 and 6% in RPBE-D3. None of those adsorbates had Cl or Si, so this case counts as unchecked. In 76 adsorptions of molecules on silicon and, less often, its oxide and nitride, mostly weak ones, the mean differences from our values corrected to CCSD(T) were 8% (0.05 eV) for r²SCAN+rVV10, 10% for rev-vdW-DF2, 12% for ωB97M-V, 15% for RPBE-D3 and 17% for HSE06-D3. In 70 random cases, two searches that were at least as thorough as this one differed by over 0.05 eV in five (by up to 1.2 eV, or about 50%), and in a sixth only one of them found a minimum with the molecule whole. So a lower structure is missed in a few per cent or more. In 25 cases, 1.3 to 2 times the area moved the energy by 0.02 eV on average (1%), and 0.19 at most. In 27 cases on nine crystalline faces, a slab half as thick again moved it by 0.01 eV on average (1%) and 0.08 at most, but on rutile TiO₂(110) the thickness moved it by up to 0.3 eV (12%).", "adsorption_energy_eV": {"r²SCAN+rVV10": -0.45, "rev-vdW-DF2": -0.44, "RPBE-D3": -0.41, "HSE06-D3": -0.57, "ωB97M-V": -0.57}, "agreement": "The 5 functionals agree on the sign. They span 0.16 eV, or 36% of r²SCAN+rVV10's value.", "in_r²SCAN+rVV10": {"geometry": {"about": "A bond here is a distance within 0.4 Å of the sum of two covalent radii, or 0.3 Å with H.", "binding": "No atom of it is within bonding distance of the surface, and it has no ordinary hydrogen bond.", "pair_that_comes_nearest_to_a_bond_ang": {"adsorbate Cl to surface B": 3.39}, "height_of_its_lowest_Cl_over_the_outermost_B_and_N_ang": 3.31, "its_most_changed_bonds_free_and_adsorbed_ang": {"Si–Si": [[2.327, 2.357]], "Si–Cl": [[2.033, 2.035], [2.034, 2.035], [2.033, 2.034], [2.033, 2.034]]}, "largest_move_in_the_slab_but_for_H_ang": {"N": 0.05}, "shortest_distance_to_its_periodic_images_ang": 7.66}, "parts_of_the_energy_eV": {"straining_the_slab": 0.0, "straining_the_adsorbate": 0.07, "joining_the_two_in_those_shapes": -0.52}, "rVV10's_term_within_the_whole_eV": -0.37, "bader_charges_e": {"net_on_the_adsorbate's_atoms": -0.01}, "dipole_of_the_free_adsorbate_debye": 0.0, "shift_of_the_vacuum_level_on_adsorption_eV": -0.01, "structure": {"about": "In Å, from the slab's nearest atom, with z along the outward normal.", "cell_ang": [[12.503, 0.0, 0.0], [-6.251, 10.828, 0.0], [0.0, 0.0, 21.0]], "adsorbate": ["Si 1.25 2.60 4.29", "Cl 1.23 -0.44 6.21", "Si 1.24 0.24 4.29", "Cl -0.42 -0.44 3.34", "Cl 2.89 -0.46 3.34", "Cl 2.91 3.28 3.34", "Cl -0.40 3.30 3.33", "Cl 1.25 3.29 6.21"], "nearest_atoms_of_the_slab": ["B 0.00 0.00 0.00", "B 2.50 0.00 0.00", "N -1.25 -0.72 0.00", "N -1.25 3.61 0.00", "N 3.75 3.61 0.00", "N 3.75 -0.72 0.01", "B 0.00 4.33 0.01", "B 2.50 4.33 0.01", "B 3.75 2.17 0.01", "B -1.25 2.17 0.01", "N 1.25 -0.72 0.00", "N 1.25 3.61 0.00", "B 3.75 -2.17 0.02", "N 2.50 1.44 0.00", "B -1.25 -2.17 0.02", "N 0.00 1.44 0.00", "B 1.25 2.17 0.00"]}}, "orbital_levels_from_the_vacuum_eV": {"about": "A thin slab's edges differ from a thick crystal's, and may be those of either face. An empty level within 1.2 eV of the vacuum is left out.", "r²SCAN+rVV10": {"clean_slab_over_the_whole_zone": {"highest_filled": -6.03}, "free_adsorbate": {"highest_filled": -7.79, "lowest_empty": -1.72}, "clean_slab_on_the_mesh": {"highest_filled": -6.44}, "with_the_adsorbate_on_the_mesh": {"highest_filled": -6.44, "lowest_empty": -2.03, "shares_of_those_on_the_adsorbate": [0.0, 0.96]}}, "HSE06": {"clean_slab_over_the_whole_zone": {"highest_filled": -6.57}, "free_adsorbate": {"highest_filled": -8.34, "lowest_empty": -1.53}, "clean_slab_on_the_mesh": {"highest_filled": -7.0}, "with_the_adsorbate_on_the_mesh": {"highest_filled": -7.02, "lowest_empty": -1.78, "shares_of_those_on_the_adsorbate": [0.0, 0.96]}}}, "runs_below": "They are those on the slab with its adsorbate, and any that ran out of memory. The references' had like inputs, and are left out with their warnings. The first steps were stopped after six on purpose, which the DFT code can call a failure.", "run_times": ["relaxations with a learned potential, and not DFT (58 atoms): 28 s on one shared H100.", "search for poses with the learned potential PET-MAD-S 1.6.0 and D3 (58 atoms): 525 s on 16 vCPUs (AMD EPYC).", "r²SCAN+rVV10 first steps from several poses in the DFT code, 3 runs (58 atoms): 68 to 147 s each on 8 vCPUs (AMD EPYC).", "r²SCAN+rVV10 relaxation, 4 runs (58 atoms): 17 to 82 s each on 8 vCPUs (AMD EPYC, Intel Xeon).", "r²SCAN+rVV10 single point, 2 runs (58 atoms): 37 to 103 s each on 8 vCPUs (AMD EPYC).", "rev-vdW-DF2 and RPBE single points (58 atoms): 18 s on 8 vCPUs (AMD EPYC).", "HSE06 single point (58 atoms): 67 s on 8 vCPUs (AMD EPYC).", "ωB97M-V single point (58 atoms): 537 s on 8 vCPUs (AMD EPYC)."]}